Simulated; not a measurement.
{"formula": "Cu2HgSiTe3Se", "space_group": "Cm", "property": "Seebeck coefficient against doping and temperature", "of": {"carriers": "holes"}, "method": {"name": "Boltzmann equation at a constant relaxation time, on HSE06's bands with spin–orbit coupling, as our own script fitted them to its levels and r²SCAN's", "program": "Our DFT code and BoltzTraP2 26.3.1", "known_error": "In our tests on five undoped semimetals at 300 K, it had the wrong sign in two, and missed the measured coefficients by 8 to 79 μV/K, while it gave another, Fe₂VAl, a false gap of about 1 eV. In later tests with our DFT code on ScAs and WSi₂, whose bands overlap by over 1 eV, it had the right signs, and missed their small coefficients by up to 7 μV/K. In our tests on 16 doped crystals with gaps under 1 eV in r²SCAN, it missed 66 measured coefficients by 20 μV/K in the median, and nine in ten by under 70."}, "notes": ["BoltzTraP2 interpolated the bands from 462 k-points that symmetry leaves distinct, and misses further points near the edges by about 1 meV.", "The undoped values hang on the gap, and the coefficient above all on the assumption that electrons and holes have the same relaxation time. At 300 and 600 K they hold only for a perfect crystal, since a real one's defects can outnumber so few carriers. At 300 K the coefficient can be tens of μV/K off, since the sums count no state over 18 kT from the Fermi level.", "Each mass is that of one parabolic band with as many holes and the same conductivity or Seebeck coefficient. Those are of the holes alone, and count the undoped crystal's own among them.", "The values without an axis are for grains of all orientations side by side. In so low a symmetry the axes are the conductivity's principal ones, which are found anew at each doping and temperature.", "While one sign of carrier conducts, the coefficient depends on how the relaxation time changes with energy, and not on its length. The second set of values has scattering in proportion to the density of states, which in doped crystals missed measurements by more, nearly always falling short, and sometimes had the wrong sign.", "Doping only moves the Fermi level in the static crystal's bands, which is crude at 10²¹ per cm³. Phonon drag and polarons are left out, and whether the crystal can be so doped or so heated isn't calculated.", "The remaining notes are on the crystal's structure and ground state.", "r²SCAN+rVV10 puts Cu's and Ag's filled d levels too high, so such a compound's gap is typically 0.6 to 1.1 eV too narrow, and can close.", "With spin–orbit coupling a gap in r²SCAN+rVV10 is usually too narrow, so it needn't be nearer the real one than the gap without."], "caution": "Some of these results are doubtful; see the notes after them.", "structure": {"cell": {"a": 8.51, "b": 8.543, "c": 7.121, "beta": 126.05}, "sites": [["Cu", "4b", 0, 0.2365, 0], ["Hg", "2a", 0.5011, 0, 0.4891], ["Si", "2a", 0.0069, 0, 0.4757], ["Te", "2a", 0.6368, 0, 0.2091], ["Te", "4b", 0.1328, 0.2275, 0.7585], ["Se", "2a", 0.0989, 0, 0.2275]], "relaxed_in": "r²SCAN+rVV10", "starting_structure": "a calculated one from the Open Quantum Materials Database"}, "values": {"net_doping_per_cm3": [1e+18, 1e+19, 1e+20, 1e+21], "seebeck_coefficient_microvolt_per_K": {"300 K": [359, 181, 83, 36], "600 K": [490, 305, 158, 72], "900 K": [175, 383, 222, 104]}, "seebeck_coefficient_with_scattering_by_density_of_states_microvolt_per_K": {"300 K": [278, 104, 18, 1], "600 K": [376, 199, 62, 7], "900 K": [-168, 241, 108, 19]}, "seebeck_coefficient_by_axis_microvolt_per_K": {"best conducting": {"300 K": [353, 171, 68, 31], "600 K": [472, 284, 139, 63], "900 K": [228, 362, 200, 93]}, "second": {"300 K": [359, 188, 96, 40], "600 K": [507, 324, 173, 77], "900 K": [141, 400, 236, 109]}, "third": {"300 K": [395, 220, 108, 40], "600 K": [535, 353, 188, 80], "900 K": [108, 418, 251, 114]}}, "conductivity_over_relaxation_time_1e18_per_ohm_m_s": {"300 K": [0.094, 0.85, 5.7, 44], "600 K": [0.069, 0.66, 5.5, 42], "900 K": [0.11, 0.56, 5.1, 39]}, "conductivity_over_relaxation_time_by_axis_1e18_per_ohm_m_s": {"best conducting": {"300 K": [0.19, 1.7, 9.3, 55], "600 K": [0.12, 1.2, 8.5, 53], "900 K": [0.16, 0.89, 7.5, 49]}, "second": {"300 K": [0.064, 0.57, 4.5, 40], "600 K": [0.051, 0.49, 4.5, 39], "900 K": [0.094, 0.45, 4.3, 37]}, "third": {"300 K": [0.031, 0.31, 3.3, 35], "600 K": [0.033, 0.33, 3.4, 34], "900 K": [0.078, 0.34, 3.4, 32]}}, "undoped_seebeck_coefficient_microvolt_per_K": {"300 K": -240, "600 K": -201, "900 K": -167}, "undoped_seebeck_coefficient_with_scattering_by_density_of_states_microvolt_per_K": {"300 K": -655, "600 K": -425, "900 K": -319}, "undoped_seebeck_coefficient_by_axis_microvolt_per_K": {"best conducting": {"300 K": 15, "600 K": -147, "900 K": -171}, "second": {"300 K": -453, "600 K": -276, "900 K": -201}, "third": {"300 K": -504, "600 K": -210, "900 K": -118}}, "undoped_conductivity_over_relaxation_time_1e18_per_ohm_m_s": {"300 K": 9.6e-06, "600 K": 0.0085, "900 K": 0.11}, "undoped_conductivity_over_relaxation_time_by_axis_1e18_per_ohm_m_s": {"best conducting": {"300 K": 1.4e-05, "600 K": 0.012, "900 K": 0.16}, "second": {"300 K": 8.5e-06, "600 K": 0.0076, "900 K": 0.1}, "third": {"300 K": 6.5e-06, "600 K": 0.0061, "900 K": 0.084}}, "undoped_carriers_of_each_sign_per_cm3": {"300 K": 38000000000000.0, "600 K": 4e+16, "900 K": 6e+17}, "fermi_level_below_the_valence_band_top_eV": {"300 K": [-0.04, 0.03, 0.15, 0.43], "600 K": [-0.16, -0.03, 0.12, 0.41], "900 K": [-0.29, -0.13, 0.08, 0.38]}, "conductivity_mass_in_electron_masses": {"300 K": [0.3, 0.33, 0.49, 0.65], "600 K": [0.41, 0.43, 0.52, 0.67], "900 K": [0.5, 0.51, 0.56, 0.71]}, "seebeck_mass_in_electron_masses": {"300 K": [0.35, 0.38, 0.63, 1.2], "600 K": [0.51, 0.53, 0.71, 1.2], "900 K": [0.69, 0.71, 0.83, 1.3]}, "highest_power_factor_over_relaxation_time_1e10_W_per_m_K2_s": {"300 K": 5.7, "600 K": 22, "900 K": 43}, "doping_at_that_power_factor_per_cm3": {"300 K": 1e+21, "600 K": 1e+21, "900 K": 1e+21}, "seebeck_coefficient_at_that_power_factor_microvolt_per_K": {"300 K": 36, "600 K": 72, "900 K": 104}, "with_a_coefficient_of_at_least_100_microvolt_per_K": {"highest_power_factor_over_relaxation_time_1e10_W_per_m_K2_s": {"300 K": 3.3, "600 K": 19}, "doping_at_that_power_factor_per_cm3": {"300 K": 5e+19, "600 K": 4e+20}, "seebeck_coefficient_at_that_power_factor_microvolt_per_K": {"300 K": 101, "600 K": 100}}, "gap_of_these_bands_eV": 0.59}, "ground_state": {"method": "r²SCAN+rVV10", "program": "our DFT code", "energy_above_hull_meV_per_atom": 23, "magnetic_order": "none"}, "repeats": [{"of": "Boltzmann transport at a constant relaxation time", "report": ["VASP repeated HSE06, without spin–orbit coupling and on a coarser k-mesh, at 25 of the fit's k-points, chiefly those near the carriers' band edges. Its levels near the edges there differ from our DFT code's by up to 27 meV, and the fit was made again with those differences added. What the finer mesh and the coupling do to the bands is still our DFT code's, and is unchecked. The interpolation, the sums and what is assumed of the scattering are the same for both codes.", "The bands then have a gap of 0.57 eV.", "At the same dopings, the Seebeck coefficients in μV/K are 358, 180, 83 and 36 at 300 K; 487, 304, 158 and 72 at 600 K; 140, 380, 221 and 104 at 900 K.", "Undoped, the coefficient is −231 at 300 K; −198 at 600 K; −166 at 900 K.", "The doped conductivities over the relaxation time, in 10¹⁸/(Ω m s), are 0.096, 0.86, 5.7 and 43 at 300 K; 0.069, 0.66, 5.5 and 42 at 600 K; 0.12, 0.56, 5.1 and 39 at 900 K."], "run_times": {"this_calculation": ["Our DFT code, HSE06 single point with band energies, 5 runs (8 atoms, 12 k-points, bands at 5 k-points): 19 to 24 s each on 16 vCPUs (AMD EPYC), summing to 1.8 min.", "BoltzTraP2, band interpolation and Boltzmann transport (8 atoms, 8 bands, 462 irreducible k-points): 19 s on 4 vCPUs (AMD EPYC).", "BoltzTraP2, band interpolation and search for valleys (8 atoms, 8 bands, 462 irreducible k-points): 17 s on 4 vCPUs (AMD EPYC)."]}}], "notes_on_the_results": {"notes": ["The bands are r²SCAN's, corrected by a fit to HSE06's own levels at 39 k-points. Near the edges the fit misses a point that is left out of it by about 6 meV, on average.", "The bands have a gap of 0.59 eV, against a gap of 0.07 eV in r²SCAN with spin–orbit coupling. HSE06 was made self-consistent on a thin k-mesh, which can widen a narrow gap by about 0.05 eV.", "Within 0.3 eV of their top, the valence bands have maxima at Γ (one valley) and at Γ (one valley, in one spin–orbit branch, 0.14 eV lower). Where the coupling parts the spins, a valley that is named for a point may lie beside it.", "The undoped crystal's own electrons and holes change the coefficient by 10 μV/K or more up to 10¹⁸ per cm³ at 900 K, and the second set's often at heavier doping and lower temperature too. Those values hang on the gap, and on giving electrons and holes the same relaxation time.", "The highest power factor is sought among the dopings of 10¹⁷ to 10²¹ per cm³ that give the coefficient the carriers' own sign, and leave the Fermi level within 0.5 eV of the gap. At 300, 600 and 900 K it is still rising at one of those limits. At 300 and 600 K its coefficient is under 100 μV/K in size, so the carriers' own conduction of heat would leave a poor thermoelectric."]}, "run_times": {"this_property": ["Our DFT code, r²SCAN single point, 2 runs (8 atoms): 12 s (48 k-points) and 28 s (200 k-points) on 4 vCPUs (AMD EPYC).", "Our DFT code, r²SCAN single point with band energies (8 atoms, 5×5×5 k-mesh, bands at 172 k-points): 15 s on 16 vCPUs (AMD EPYC).", "Our DFT code, r²SCAN single point with band energies, 2 runs (8 atoms, 5×5×5 k-mesh): 20 s (bands at 10 k-points) and 20 s (bands at 5 k-points) on 4 vCPUs (AMD EPYC).", "Our DFT code, r²SCAN+SOC single point with band energies, 9 runs (8 atoms, 100 k-points): from 22 s (bands at 7 k-points) to 83 s (bands at 74 k-points) on 16 vCPUs, summing to 7.0 min.", "Our DFT code, HSE06+SOC single point with band energies, 2 runs (8 atoms, 16 k-points, light settings): 3.4 min (bands at 13 k-points) and 4.3 min (bands at 18 k-points) on 16 vCPUs (AMD EPYC).", "BoltzTraP2, band interpolation and Boltzmann transport (8 atoms, 8 bands, 462 irreducible k-points): 23 s on 4 vCPUs (AMD EPYC).", "BoltzTraP2, band interpolation and search for valleys (8 atoms, 8 bands, 462 irreducible k-points): 21 s on 4 vCPUs (AMD EPYC)."]}}